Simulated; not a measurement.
{"formula": "CaMgPt2Al", "space_group": "I-4m2", "property": "Bader charges", "method": {"name": "r²SCAN, with Bader's analysis of the density", "program": "our DFT code", "known_error": "In our tests on over 100 crystals, our DFT code's and VASP's mean charges of an element differed by 0.01 e in the median, and by about 0.3 e at most, in perchlorates, where our DFT code's match a calculation with all the electrons."}, "notes": ["A Bader charge is not an oxidation state: in a salt it's usually smaller, and in an alloy it also counts how the atoms share the space.", "Our own script averages the atoms' charges, and gives any maximum of the density on a bond between two like atoms of a non-metal or metalloid to those atoms.", "Electrons between the atoms, as in an electride, count as an atom's unless the density has a maximum there.", "The values leave out spin–orbit coupling."], "values": {"mean_charges_e": {"Ca": 1.46, "Mg": 1.58, "Pt": -2.38, "Al": 1.74}, "mean_basin_volumes_Å3": {"Ca": 13.8, "Mg": 5.6, "Pt": 34.6, "Al": 8.6}}, "structure": {"cell": {"a": 4.105, "c": 11.54}, "sites": [["Ca", "2a", 0, 0, 0], ["Mg", "2c", 0, 0.5, 0.25], ["Pt", "4e", 0, 0, 0.385], ["Al", "2d", 0, 0.5, 0.75]], "relaxed_in": "r²SCAN", "starting_structure": "a calculated one from the Alexandria database"}, "ground_state": {"method": "r²SCAN", "program": "our DFT code", "energy_above_hull_meV_per_atom": 35, "magnetic_order": "none"}, "run_times": {"this_property": ["Our DFT code, r²SCAN single point with Bader charges (5 atoms, 864 k-points): 13 s on 4 vCPUs (AMD EPYC)."]}}